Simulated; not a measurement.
{"formula": "ScAu4Si2", "space_group": "Cmmm", "property": "plasma frequency and Fermi velocity", "method": {"name": "r²SCAN", "program": "The DFT code and BoltzTraP2 26.3.1", "known_error": "In our tests on 28 metals, its plasma frequencies missed the measured ones by 13% in the median and were mostly too high, most of all in the magnets Fe and FeSn, at 1.7 and 2.6 times the measured."}, "notes": ["BoltzTraP2 interpolated the bands from 735 irreducible k-points. The sums over the Fermi surface are at 300 K, without spin–orbit coupling. The plasma frequency is Drude's, unscreened. All electrons are taken to have one mean free path λ, which isn't calculated. Correlations that make electrons heavier are left out."], "values": {"plasma_frequency_eV": 5.3, "rms_fermi_velocity_1e5_m_per_s": 7.83, "resistivity_times_mean_free_path_1e-16_ohm_m2": 14.5, "lowest_plasma_frequency_eV": 4.77, "highest_plasma_frequency_eV": 5.6, "resistivity_times_mean_free_path_along_best_axis_1e-16_ohm_m2": 13.7, "resistivity_times_mean_free_path_along_worst_axis_1e-16_ohm_m2": 16.5}, "structure": {"cell": {"a": 4.228, "b": 13.826, "c": 4.22}, "sites": [["Sc", "2a", 0, 0, 0], ["Au", "4i", 0, 0.3292, 0], ["Au", "4j", 0, 0.1699, 0.5], ["Si", "4j", 0, 0.4185, 0.5]], "relaxed_in": "r²SCAN", "starting_structure": "a calculated one from the Alexandria database"}, "ground_state": {"method": "r²SCAN", "program": "dft", "energy_above_hull_meV_per_atom": 80, "magnetic_order": "none"}, "notes_on_the_results": {"notes": ["The plasma frequency is 5.60 eV along a, 5.48 along c and 4.77 along b, with a root mean square of 5.30. On their own k-mesh, these sums have 0.31 states per eV and atom at the Fermi level.", "The resistivity times λ is 13.7 × 10⁻¹⁶ Ω m² along c, 13.8 along a and 16.5 along b, with a harmonic mean of 14.5."]}, "run_times": {"this_property": ["r²SCAN single point with band energies (7 atoms, 378 k-points, bands at 116 k-points): 19 s on 4 vCPUs (Intel Xeon).", "r²SCAN single point with band energies, 4 runs (7 atoms, 378 k-points): from 9 s (bands at 320 k-points) to 25 s (bands at 735 k-points) on 16 vCPUs (Intel Xeon), summing to 56 s.", "BoltzTraP2, band interpolation and Boltzmann transport, 3 runs (7 atoms, 4 bands): from 10 s (116 irreducible k-points) to 13 s (735 irreducible k-points) on 4 vCPUs (AMD EPYC), summing to 34 s.", "Together these used 18 vCPU-minutes."]}}